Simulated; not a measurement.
{"formula": "Bi2ZnMnO6", "space_group": "R3", "property": "band gap and magnetic moments under pressure", "method": {"name": "r²SCAN+U (U = 1.7 eV on Mn), from cells of slightly less and more volume with the shape and atoms relaxed, at 0 K", "program": "dft", "known_error": "In our tests of r²SCAN on nine mostly stiff crystals without moments, the gap's dE/d ln V was on average 1.0 eV from the measured one and its dE/dP 7 meV per GPa, though a soft crystal's error per GPa can be many times that, and those tests say nothing of a magnet's slopes."}, "notes": ["The slopes leave out spin–orbit coupling, which can change them.", "The remaining notes are on the crystal's structure and ground state.", "In our tests on oxides, the gap in r²SCAN with a U missed measured ones by 0.5 eV on average, and was about as often too wide as too narrow.", "r²SCAN+U can choose the wrong magnetic order, or give one to a crystal that really has none."], "values": {"gap_slope_with_pressure_meV_per_GPa": 19.9, "gap_slope_with_log_volume_eV": -2.21, "least_direct_gap_slope_with_log_volume_eV": -2.19, "log_moment_slope_with_log_volume": 0.36, "hydrostatic_bulk_modulus_GPa": 111}, "structure": {"cell": {"a": 5.54, "c": 13.658}, "sites": [["Bi", "3a", 0, 0, 0], ["Bi", "3a", 0, 0, 0.4968], ["Zn", "3a", 0, 0, 0.2281], ["Mn", "3a", 0, 0, 0.7156], ["O", "9b", 0.1033, 0.3334, 0.7862], ["O", "9b", 0.1132, 0.7466, 0.2917]], "relaxed_in": "r²SCAN+U (U = 1.7 eV on Mn)", "starting_structure": "a calculated one from the Alexandria database"}, "ground_state": {"method": "r²SCAN+U", "program": "dft", "energy_above_hull_meV_per_atom": 27, "band_gap_eV": 1.67, "band_gap_with_spin_orbit_eV": 1.61, "magnetic_order": "antiferromagnetic"}, "notes_on_the_results": {"notes": ["With 2% less and more volume (steps of 0.02 in ln V), and the shape and atoms relaxed, in the same magnetic order, the pressure changes by +2.38 and −2.06 GPa, which is a bulk modulus of 111 GPa. Each 1% of volume changes a by 0.23% and c by 0.54%.", "The r²SCAN+U gap changes by +47 meV when squeezed and by −41 meV when stretched, so dE/d ln V is −2.21 eV and dE/dP is 19.9 meV per GPa.", "The least direct gap changes by +47 meV when squeezed and by −40 meV when stretched, so its dE/d ln V is −2.19 eV and its dE/dP is 19.7 meV per GPa.", "The integral of the spin density's size, which is 0.35 μB per atom, changes by −0.73% when squeezed and by +0.71% when stretched, so d ln m/d ln V is 0.36."]}, "run_times": {"this_property": ["r²SCAN+U relaxation in a fixed cell, 9 runs (20 atoms, 168 k-points, spin-polarised): from 69 s (4 steps) to 1.8 min (6 steps) on 16 vCPUs (AMD EPYC), summing to 13 min.", "r²SCAN+U single point with band energies, 3 runs (20 atoms, 168 k-points, spin-polarised): from 44 s to 61 s (both of those: bands at 54 k-points) on 16 vCPUs, summing to 2.7 min.", "Together these used 4.2 vCPU-hours."]}}